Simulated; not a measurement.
{"formula": "CsZnMnCl5", "space_group": "C2/c", "property": "electric field gradients and quadrupole couplings", "method": {"name": "r²SCAN+U+rVV10 (U = 1.7 eV on Mn)", "program": "dft", "known_error": "In our tests on 74 crystals, none a known magnet or with a U, 83 quadrupole couplings lay typically 10% from the measured ones, but small ones can be far off, and in four salts with nearly degenerate d orbitals Fe's Mössbauer splittings were mostly 1.6 to 3 times too large."}, "notes": ["The gradients are for atoms at rest. Vzz is the tensor's principal value of largest size. A coupling is the size of eQVzz/h, for the isotope's tabulated quadrupole moment Q (Stone, IAEA, INDC(NDS)-0833, 2021). A site's number counts its element's sites in the structure's order.", "The gradients are those of the magnetic state, whose order, uneven filling of the orbitals or slight distortion can give a site a gradient or an asymmetry that the structure's symmetry forbids. Where it makes a site's atoms differ, the largest is given. An NQR line leaves out the hyperfine field of that order, which would split it.", "The remaining notes are on the crystal's structure and ground state.", "In our tests on five chlorides and bromides, the gap in r²SCAN with a U was up to 1.5 eV too narrow.", "r²SCAN+U+rVV10 can choose the wrong magnetic order, or give one to a crystal that really has none."], "caution": "Some of these results are doubtful; see the notes after them.", "structure": {"cell": {"a": 8.85, "b": 11.838, "c": 9.155, "beta": 111.82}, "sites": [["Cs", "4e", 0, 0.3498, 0.25], ["Zn", "4e", 0, 0.6933, 0.25], ["Mn", "4a", 0, 0, 0], ["Cl", "4e", 0, 0.0652, 0.25], ["Cl", "8f", 0.1032, 0.1981, 0.6048], ["Cl", "8f", 0.1951, 0.4132, 0.9338]], "relaxed_in": "r²SCAN+U+rVV10 (U = 1.7 eV on Mn)", "starting_structure": "a calculated one from the Alexandria database"}, "values": {"sites": {"Cs": {"Vzz_1e21_V_per_m2": 6.73, "asymmetry": 0.16, "isotope": "133Cs", "quadrupole_coupling_size_MHz": 0.558, "highest_NQR_line_MHz": 0.119}, "Zn": {"Vzz_1e21_V_per_m2": -1.04, "asymmetry": 0.51, "isotope": "67Zn", "quadrupole_coupling_size_MHz": 3.05, "highest_NQR_line_MHz": 0.876}, "Mn": {"Vzz_1e21_V_per_m2": -5.16, "asymmetry": 0.91, "isotope": "55Mn", "quadrupole_coupling_size_MHz": 41.2, "highest_NQR_line_MHz": 11.0}, "Cl1": {"Vzz_1e21_V_per_m2": 10.2, "asymmetry": 0.21, "Vzz_axis": "along c", "isotope": "35Cl", "quadrupole_coupling_size_MHz": 20.2, "highest_NQR_line_MHz": 10.2}, "Cl2": {"Vzz_1e21_V_per_m2": 11.3, "asymmetry": 0.44, "Vzz_axis": "at 16° to its shortest bond (to Zn)", "isotope": "35Cl", "quadrupole_coupling_size_MHz": 22.4, "highest_NQR_line_MHz": 11.5}, "Cl3": {"Vzz_1e21_V_per_m2": 12.7, "asymmetry": 0.24, "Vzz_axis": "towards a neighbouring Zn", "isotope": "35Cl", "quadrupole_coupling_size_MHz": 25.1, "highest_NQR_line_MHz": 12.7}}}, "ground_state": {"method": "r²SCAN+U+rVV10", "program": "dft", "energy_above_hull_meV_per_atom": 43, "magnetic_order": "antiferromagnetic"}, "notes_on_the_results": {"notes": ["By Löwdin's projections, Cl1's p orbital along the axis of Vzz holds 1.79 electrons, and the two across it 1.92 each on average; Cl2's p orbital along the axis of Vzz holds 1.79 electrons, and the two across it 1.90 each on average; Cl3's p orbital along the axis of Vzz holds 1.79 electrons, and the two across it 1.92 each on average. These counts move charge from anions to cations, so they compare only between sites with like neighbours, and to about 0.03 electron. In our tests an imbalance of under 0.2 electron followed the gradient poorly.", "Where the asymmetry is near 1, Vzz's sign and axis say little."]}, "run_times": {"this_property": ["r²SCAN+U+rVV10 single point with electric field gradients (32 atoms, 48 k-points, spin-polarised): 1.7 min on 16 vCPUs (Intel Xeon).", "r²SCAN+U+rVV10 single point (32 atoms, 48 k-points, spin-polarised): 2.5 min on 16 vCPUs (Intel Xeon).", "Together these used 67 vCPU-minutes."]}}